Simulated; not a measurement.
{"formula": "Na3Ca2TcO6", "space_group": "C2/m", "property": "Bader charges", "method": {"name": "r²SCAN, with Bader's analysis of the density", "program": "our DFT code", "known_error": "In our tests on over 100 crystals, our DFT code's and VASP's mean charges of an element differed by 0.01 e in the median, and by about 0.3 e at most, in perchlorates, where our DFT code's match a calculation with all the electrons."}, "notes": ["Sites are numbered by element in the order of the structure's list, and are given only where an element's atoms differ by 0.05 e or more.", "A range is over the atoms of one site, which the magnetic order or its distortion makes unlike.", "A Bader charge is not an oxidation state: in a salt it's usually smaller, and in an alloy it also counts how the atoms share the space.", "Our own script averages the atoms' charges, and gives any maximum of the density on a bond between two like atoms of a non-metal or metalloid to those atoms.", "The remaining notes are on the crystal's structure and ground state.", "r²SCAN can choose the wrong magnetic order, or give one to a crystal that really has none."], "caution": "The crystal's structure or ground state is in some doubt; see the notes after the results.", "structure": {"cell": {"a": 5.665, "b": 9.836, "c": 5.725, "beta": 109.38}, "sites": [["Na", "2a", 0, 0, 0], ["Na", "4g", 0, 0.3376, 0], ["Ca", "4h", 0, 0.168, 0.5], ["Tc", "2d", 0, 0.5, 0.5], ["O", "4i", 0.2821, 0, 0.7042], ["O", "8j", 0.2179, 0.3539, 0.7146]], "relaxed_in": "r²SCAN", "starting_structure": "a calculated one from the Alexandria database"}, "values": {"mean_charges_e": {"Na": 0.86, "Ca": 1.53, "Tc": 2.26, "O": -1.32}, "charges_of_unlike_sites_e": {"O1": -1.29, "O2": {"from": -1.36, "to": -1.31}}, "mean_basin_volumes_Å3": {"Na": 8.3, "Ca": 11.4, "Tc": 10.1, "O": 15.5}}, "ground_state": {"method": "r²SCAN", "program": "our DFT code", "energy_above_hull_meV_per_atom": 1, "magnetic_order": "ferromagnetic", "kind_of_order_is_decided_in_this_method": false}, "notes_on_the_results": {"notes": ["The remaining notes are on the crystal's structure and ground state.", "The magnetic order is undecided, since the lowest states are too close to rank with confidence.", "The gap depends on the order: in r²SCAN and on the same k-points, another state, with opposed spins and no net moment, has a gap that is 0.13 eV wider.", "A distortion to a lower symmetry shifts atoms by up to 0.04 Å, which is averaged out in the structure that is given.", "Without a U, the gap in r²SCAN of a compound with moments on an open d shell can be several times too narrow."]}, "run_times": {"this_property": ["Our DFT code, r²SCAN single point with Bader charges (24 atoms, 144 k-points, spin-polarised): 51 s on 16 vCPUs (AMD EPYC)."]}}